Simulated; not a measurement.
{"formula": "ZnGaON", "space_group": "Pca2_1", "property": "point defect", "of": {"defect": "F on O's site"}, "method": {"name": "HSE06 supercell at one k-point, with the atoms held where r²SCAN left them after a search in PBEsol, and corrected for its size", "program": "VASP 6.6.1, with our DFT code for the band gap and the permittivities, and pydefect 0.10.1 for the correction"}, "notes": ["Charges from +1 to −1 were calculated, in a supercell of 64 atoms whose images lie 10.0 Å apart. There, at one mean-value k-point, away from Γ, VASP relaxed eleven defect structures with PBEsol, and then, with r²SCAN, the best at each charge that the defect held. A relaxation stops, often at its first step in the second functional, once it is predicted to gain under 4 meV more in the first or 8 meV in the second, and that gain is counted. One that runs out of steps may have up to 50 meV left. The size correction (after Kumagai and Oba) uses a static permittivity of 9.0 to 10.6 by axis.", "Only the nearest neighbours are listed, so longer bonds may be left out.", "The remaining notes are on the crystal's structure and ground state.", "The gap of an oxide of Zn, Cd, In or tetravalent Sn in r²SCAN is often half the real one."], "caution": "Some of these results are doubtful; see the notes after them.", "values": {"host_band_gap_eV": 2.68, "stable_charges": [1, 0], "transition_levels": [{"charges": "+1/0", "above_valence_band_eV": 2.65, "below_conduction_band_eV": 0.03, "kind": "shallow donor"}]}, "structure": {"cell": {"a": 5.561, "b": 6.41, "c": 5.206}, "sites": [["Zn", "4a", 0.0792, 0.1336, 0], ["Ga", "4a", 0.0876, 0.6168, 0.0008], ["O", "4a", 0.0735, 0.1325, 0.3904], ["N", "4a", 0.0905, 0.6184, 0.3694]], "relaxed_in": "r²SCAN", "starting_structure": "a calculated one from the Open Quantum Materials Database"}, "ground_state": {"method": "r²SCAN", "program": "our DFT code", "energy_above_hull_meV_per_atom": 10, "magnetic_order": "none"}, "notes_on_the_results": {"notes": ["VASP then ran HSE06 on two of the defect's structures and on the perfect cell, with the atoms held. Those are the states that were stable in r²SCAN or might become so, and the hybrid hasn't tested any other charge. The valence-band top is the perfect cell's highest level, moved by r²SCAN's step from its k-point to the true top, and the gap of 2.7 eV is HSE06's by our DFT code.", "As the Fermi level rises through the gap, the defect's charge goes from +1 to 0. (+1/0) is shallow: no deeper state of its electron was found, and a hydrogen-like model with a calculated band mass of 0.2 free-electron masses binds it by roughly 0.029 eV. No negative state was found to be stable in the gap.", "Counting from the valence-band top, the study from r²SCAN's energies, in the same gap, has (+1/0) shallow, about 0.029 eV from the conduction-band bottom by a hydrogen-like model.", "At a charge of +1, it has 1 Ga at 2.04 Å and 3 Zn at 2.18 to 2.27 Å, where O had 1 Ga at 1.93 Å and 3 Zn at 1.99 to 2.03 Å.", "In HSE06 some of the charge is in a band at a charge of 0, so that state is left out.", "At a charge of −1 the extra electrons spread widely from each of the search's usual starting structures that settled in PBEsol, whose conduction band lies too low. So four distorted starting structures were relaxed again at a k-point where that band lies 0.93 eV higher. The lowest structure that kept those electrons localised was relaxed in r²SCAN at the usual k-point, and kept them there too.", "These further numbers aren't settled. A state at a charge of 0 isn't counted, since some of the charge is in a band. If it is counted, then by HSE06's own states, at +1 and 0, (+1/0) lies 0.77 eV inside the conduction band. The energy of so spread an electron depends on the cell. At its one k-point, the perfect crystal's lowest empty level lies 1.25 eV above the conduction-band bottom, and the electron gains up to 0.18 eV by exchange with itself.", "A shallow level's depth isn't the hybrid's own, since the model takes its mass and permittivity from the study in r²SCAN. HSE06 often makes so wide a gap too narrow, by a few tenths of an eV or, in the widest, by over 2 eV, so levels may lie further from one edge or both than is given, and one just inside the true gap may be missed.", "The remaining notes are on the crystal's structure and ground state.", "The crystal lies 10 meV per atom above another structure of this formula, one from our own calculations in space group P3m1."], "on_the_method": {"known_error": "Twenty donors' levels were 0.13 eV from measured ones on average, but the eight deeper than 0.1 eV were 0.3 off and the worst 1.2."}}, "run_times": {"this_property": ["Our DFT code, r²SCAN single point (16 atoms, 48 k-points): 11 s on 4 vCPUs (AMD EPYC).", "Our DFT code, HSE06 single point (16 atoms, 54 k-points): 50 s on 16 vCPUs (AMD EPYC).", "Our DFT code, r²SCAN single point with band energies (16 atoms, 108 k-points, bands at 4 k-points): 19 s on 4 vCPUs (AMD EPYC).", "Our DFT code, r²SCAN DFPT Γ-point phonons, permittivity and Born charges with their ground state (16 atoms, 96 k-points, further k-points of its own for the field's response): 70 s on 16 vCPUs (AMD EPYC).", "pydefect, finite-size charge corrections, 12 runs: 2 to 3 s each on 4 vCPUs (AMD EPYC), summing to 31 s.", "Its runs, timed or not, include those on the perfect crystal, and the semilocal search for the defect's structures."]}}